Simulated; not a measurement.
{"material": "amorphous HfAl₂O₅", "defect": "In in place of Hf", "method": "These results are calculated by density functional theory, in the hybrid HSE06 unless a key names another functional. The film is modelled by 6 periodic cells, with no surface, which were chosen from 8 for a low energy and a wide gap. First the learned potential PET-MAD-S 1.6 quenched them from the melt at about 70 K/ps, with springs to keep hot anions from pairing. r²SCAN then aged each by keeping whichever of over 100 local disturbances lowered it, and r²SCAN+rVV10 relaxed it to zero stress. Plain r²SCAN then relaxed its atoms once more. Each site is a random Hf atom of a cell. The film only relaxes about the defect, and isn't melted or annealed with it, so an impurity that was there during growth may be bonded otherwise. Our plane-wave PAW DFT code relaxed each charge at fixed volume and spin, first in r²SCAN (500 eV) from distorted starts and from the neighbouring charges' structures, and then in HSE06 (450 eV) from the best of those, at the k-point (¼, ¼, ¼), with Γ too for the band edges. Spin–orbit coupling and zero-point motion are left out. Charged cells have Kumagai and Oba's correction, and vertical levels that of Gake et al., both in our own code, with the film's dielectric constants from perturbation theory in r²SCAN, at Γ in one to three of its cells.", "known_error": "In our tests, mostly on vacancies, H and main-group guests in oxides and nitrides, a site's thermodynamic level in HSE06 moved by 0.05 eV in VASP at the same structures (root mean square), by 0.2 in a cell four times as large, and by 0.2 with 60% more starts, which moved a mean of six sites by 0.1. Most hardly moved, and a few by 1 eV or more. Those starts moved HSE06's vertical levels by 0.4 eV, and formation energies in both HSE06 and r²SCAN by 0.2, apart from two sites in Si₃N₄. Where we compared them, HSE06's gaps of such cells lay from about 1.5 eV under measured ones (SiO₂ and AlN) to about 1 over (Nb₂O₅), so whether a level near an edge is in a real film's gap isn't settled.", "check_against_measurements": "In HSE06, eleven vertical levels in amorphous oxides were 0.9 eV from measured absorption, photoemission and detrapping energies (root mean square), which misses our bar of 0.6, though an absorption also has the attraction that these leave out. The error in a change was 1.2 eV, against 2.1 for predicting none. HSE06's thermodynamic levels in two silicate glasses failed against redox potentials in melts: under 80% of pairs were in order, and changes were worse than predicting none. A melt compensates each charge and these cells don't, and the errors follow the defect's charge, by about 1 eV for each unit.", "definitions": "A level is the Fermi level at which two relaxed charges are equal in energy, whatever barrier lies between them. A vertical level keeps the atoms of its first charge, and has no attraction between electron and hole. Each method's edges are its own highest filled and lowest empty levels of the same cell with nothing added. They can be tail states, and they and the film's own traps can lie on the miscoordinated atoms that a fast quench leaves. U is the level at which a charge gains an electron less that at which it loses one. It is given only at sites where every carrier is on or beside the defect, and the spin on the In changes in both steps with no bond between anions made or broken, so its mean needn't be the difference of the mean levels. A carrier counts as spread if under about half of it lies in a sphere of 15 atoms' volume. So small a cell can't hold a shallow, hydrogen-like state. A state with no unpaired electron is spin-restricted. Each method has its own state of each charge, which is the lowest that it found, except that one with a spread carrier has to be 0.7 eV lower to count, and one with a carrier trapped elsewhere 0.5 eV. Charges that weren't tried can be lower, as the film itself can trap further carriers. A bond is any contact within 0.45 Å of the covalent radii's sum that no third atom bridges at over 80°. Formation energies have the Fermi level at the method's own valence edge, and exchange atoms with tetragonal In and hcp Hf. They leave out what the glass itself gained, where undoing the defect shows a gain. If the In held all the change, its formal valence would be the charge plus 4. An atom's spin or share is that in its Voronoi cell.", "charges_tried": ["0", "−1", "−2", "−3"], "site": "4 of 6", "place_angstrom": [1.86, 10.45, 6.56], "bonds_of_the_Hf_that_was_there_in_r2scan": "O at 2.10, O at 2.13, O at 2.14, O at 2.16, O at 2.24, O at 2.26, O at 2.33, O at 2.38 Å", "the_host_cells_atoms_by_number_of_bonds_in_r2scan": {"Al": {"4": 11, "5": 14, "6": 3}, "Hf": {"5": 1, "6": 5, "7": 7, "8": 1}, "O": {"3": 56, "4": 14}}, "structure_before_relaxing_made_from_the_r2scan_host": {"lattice_angstrom": [[10.934, -0.14, -0.253], [-0.141, 10.723, 0.307], [-0.256, 0.307, 10.741]], "positions_angstrom": {"Al1": [0.9, 2.64, 5.91], "Al2": [6.84, 1.38, 4.79], "Al3": [3.0, 7.56, 7.32], "Al4": [10.13, 5.94, 3.9], "Al5": [8.46, 6.09, 8.1], "Al6": [3.9, 10.09, 0.85], "Al7": [1.89, 6.0, 2.63], "Al8": [7.35, 5.9, 5.12], "Al9": [3.39, 3.3, 1.44], "Al10": [8.33, 7.01, 1.86], "Al11": [2.04, 9.38, 3.43], "Al12": [5.08, 3.22, 9.23], "Al13": [4.95, 5.26, 10.71], "Al14": [5.94, 6.22, 2.27], "Al15": [8.97, 0.22, 1.01], "Al16": [9.82, 8.04, 5.86], "Al17": [10.55, 1.04, 7.69], "Al18": [1.89, 9.73, 9.58], "Al19": [10.2, 8.96, 8.16], "Al20": [4.28, 7.53, 0.59], "Al21": [4.8, 0.83, 2.6], "Al22": [3.01, 4.69, 5.43], "Al23": [5.06, 3.91, 3.64], "Al24": [5.84, 6.25, 7.98], "Al25": [6.7, 0.94, -0.03], "Al26": [0.56, 5.75, 6.93], "Al27": [4.24, 2.04, 6.36], "Al28": [8.37, 3.32, 3.87], "Hf29": [4.0, 7.22, 4.4], "Hf30": [5.2, 9.39, 6.72], "Hf31": [0.33, 3.38, 2.32], "Hf32": [2.12, 2.41, 9.11], "Hf33": [7.44, 0.82, 7.65], "Hf34": [1.56, 6.05, 10.22], "Hf35": [10.25, 0.5, 3.95], "Hf36": [8.27, 3.82, 0.59], "Hf37": [10.69, 8.16, 0.79], "Hf38": [6.69, 8.68, 10.14], "Hf39": [0.94, 0.61, 0.81], "Hf40": [10.09, 3.58, 8.93], "Hf41": [7.44, 9.19, 4.22], "O42": [3.47, 10.21, 2.67], "O43": [1.66, 6.58, 8.1], "O44": [9.22, 10.41, 8.23], "O45": [0.13, 1.85, 9.86], "O46": [1.21, 11.11, 8.51], "O47": [4.93, 4.64, 1.82], "O48": [6.63, 3.05, 3.89], "O49": [6.11, 0.31, 3.58], "O50": [8.25, 7.4, 5.01], "O51": [1.39, 4.44, 6.02], "O52": [7.1, 5.65, 6.84], "O53": [1.16, 10.37, 4.58], "O54": [1.91, 2.19, 1.54], "O55": [6.97, 10.4, 6.09], "O56": [7.01, 7.81, 2.64], "O57": [2.44, 1.8, 5.98], "O58": [3.19, 5.27, 3.77], "O59": [5.22, 0.73, 0.87], "O60": [6.11, 3.84, 10.69], "O61": [9.22, 3.45, 2.39], "O62": [10.06, 10.07, 0.39], "O63": [6.19, 1.78, 9.06], "O64": [8.75, 7.68, 0.3], "O65": [9.27, 7.61, 7.56], "O66": [0.29, 8.8, 9.83], "O67": [1.02, 6.71, 1.07], "O68": [3.43, 6.35, 10.47], "O69": [-0.01, 1.0, 6.14], "O70": [8.74, 4.92, 4.53], "O71": [2.76, 9.15, 8.17], "O72": [6.19, 1.91, 6.39], "O73": [0.29, 9.06, 6.97], "O74": [4.41, 7.23, 2.35], "O75": [7.53, 10.19, 0.2], "O76": [0.53, 2.8, 7.7], "O77": [6.3, 9.81, 8.47], "O78": [2.5, 0.6, 10.35], "O79": [4.18, 0.24, 6.24], "O80": [8.42, 4.79, 9.39], "O81": [3.49, 6.19, 6.14], "O82": [5.21, 9.02, 0.2], "O83": [3.61, 3.36, 10.44], "O84": [7.11, 7.07, 8.9], "O85": [5.04, 4.98, 8.83], "O86": [10.49, 1.15, 1.88], "O87": [10.36, 3.62, 0.23], "O88": [-0.1, 6.77, 5.61], "O89": [3.15, 8.67, 5.77], "O90": [0.32, 2.59, 4.22], "O91": [8.98, 2.14, 7.96], "O92": [8.61, 1.71, 4.59], "O93": [10.08, 5.15, 7.61], "O94": [7.62, 5.42, 1.79], "O95": [0.99, 9.52, 2.05], "O96": [8.11, 1.76, 0.65], "O97": [5.64, 8.34, 5.02], "O98": [4.2, 2.47, 2.83], "O99": [4.32, 3.54, 5.32], "O100": [2.15, 4.62, 1.44], "O101": [9.31, 9.54, 5.07], "O102": [4.77, 7.62, 7.74], "O103": [9.88, 7.18, 2.62], "O104": [5.92, 6.62, 0.36], "O105": [5.86, 5.68, 4.08], "O106": [2.15, 7.62, 3.52], "O107": [1.23, 4.25, 9.55], "O108": [3.85, 2.57, 8.04], "O109": [8.52, 10.3, 2.91], "O110": [0.46, 5.19, 3.32], "O111": [2.63, 8.92, 11.02], "In112": [1.86, 10.45, 6.56]}}, "gap_in_hse06_ev": 5.54, "gap_in_r2scan_ev": 4.41, "levels": [{"charges": "0/−1", "above_valence_edge_in_hse06_ev": 1.25, "below_conduction_edge_in_hse06_ev": 4.29, "above_valence_edge_in_r2scan_ev": 0.49, "notes_on_hse06": ["Here the spin changes on the atoms beside the In, and hardly on the In itself."]}, {"charges": "−1/−2", "above_valence_edge_in_hse06_ev": 5.26, "below_conduction_edge_in_hse06_ev": 0.27, "above_valence_edge_in_r2scan_ev": 4.4}, {"charges": "−2/−3", "above_valence_edge_in_hse06_ev": 4.39, "below_conduction_edge_in_hse06_ev": 1.15, "above_valence_edge_in_r2scan_ev": 3.58}, {"charges": "−1/−3", "above_valence_edge_in_hse06_ev": 4.83, "below_conduction_edge_in_hse06_ev": 0.71, "above_valence_edge_in_r2scan_ev": 3.99}], "vertical_levels": [{"from_charge": "0", "to_charge": "−1", "above_valence_edge_in_hse06_ev": 2.95, "below_conduction_edge_in_hse06_ev": 2.59}, {"from_charge": "−2", "to_charge": "−1", "above_valence_edge_in_hse06_ev": 3.65, "below_conduction_edge_in_hse06_ev": 1.89}, {"from_charge": "−2", "to_charge": "−3", "above_valence_edge_in_hse06_ev": 6.18, "below_conduction_edge_in_hse06_ev": -0.64, "notes_on_hse06": ["Here it lies within the conduction band."]}, {"from_charge": "−3", "to_charge": "−2", "above_valence_edge_in_hse06_ev": 2.85, "below_conduction_edge_in_hse06_ev": 2.69}], "u_by_charge_in_hse06_ev": {"−2": -0.87}, "states_in_hse06": [{"charge": "0", "unpaired_electrons": 1, "carriers": "on or beside the defect", "lowest_of_the_charges_tried_at_fermi_levels": "below 1.25 eV", "formation_energy_in_r2scan_ev": 7.9, "bonds_of_the_added_In": "O at 2.10, O at 2.11, O at 2.17, O at 2.28, O at 2.29, O at 2.40, O at 2.42 Å", "atoms_with_most_spin": [{"atom": "O73", "spin": 0.85, "from_the_added_atom_angstrom": 2.4, "bonds": "Al at 1.92, Al at 1.96, In at 2.42 Å"}], "other_minima": [{"uncorrected_energy_over_this_in_hse06_ev": -0.3, "unpaired_electrons": 1, "carriers": "some trapped elsewhere in the film"}, {"uncorrected_energy_over_this_in_hse06_ev": 0.19, "unpaired_electrons": 1}], "unpaired_electrons_tried_in_either_method": [1], "starts": {"HSE06": 4, "r²SCAN": 15}, "largest_force_ev_per_angstrom": 0.025, "relaxed_positions_of_atoms_that_moved_over_0.15_angstrom": {"Al3": [3.04, 7.66, 7.17], "Al6": [4.07, 10.3, 0.85], "Al7": [1.85, 5.88, 2.74], "Al11": [2.04, 9.29, 3.24], "Al17": [10.56, 0.94, 7.81], "Al18": [2.15, 9.8, 9.37], "Al20": [4.13, 7.4, 0.49], "Al25": [6.77, 1.12, 0.0], "Hf32": [2.14, 2.74, 9.42], "Hf34": [1.42, 6.52, 10.03], "Hf37": [10.63, 7.97, 0.78], "Hf39": [0.97, 0.46, 0.65], "O43": [1.6, 6.85, 7.88], "O46": [0.55, 10.36, 9.05], "O53": [1.11, 10.31, 4.3], "O54": [2.13, 2.09, 0.94], "O59": [5.31, 0.88, 0.94], "O64": [8.59, 7.75, 0.36], "O66": [-0.23, 7.93, 9.85], "O67": [1.06, 6.56, 1.2], "O68": [3.28, 6.12, 10.61], "O69": [0.08, 0.88, 6.23], "O71": [2.92, 9.47, 7.86], "O76": [0.71, 2.67, 7.78], "O78": [2.71, 0.45, 10.15], "O79": [4.41, 0.38, 5.84], "O82": [4.97, 8.98, 0.19], "O83": [3.76, 3.54, 10.48], "O86": [10.71, 1.08, 1.85], "O89": [3.26, 8.66, 5.63], "O95": [1.23, 9.32, 1.69], "O96": [8.26, 1.76, 0.63], "O100": [2.08, 4.32, 1.87], "O107": [1.2, 4.52, 9.53], "O111": [2.43, 8.37, 10.33], "In112": [2.05, 10.53, 6.18]}}, {"charge": "−1", "unpaired_electrons": 0, "lowest_of_the_charges_tried_at_fermi_levels": "above 1.25 eV and below 4.83 eV", "formation_energy_in_r2scan_ev": 8.39, "correction_included_in_hse06_ev": 0.28, "bonds_of_the_added_In": "O at 2.11, O at 2.11, O at 2.13, O at 2.19, O at 2.36, O at 2.38 Å", "other_minima": [{"uncorrected_energy_over_this_in_hse06_ev": 0.19, "unpaired_electrons": 0}], "unpaired_electrons_tried_in_either_method": [0], "starts": {"HSE06": 2, "r²SCAN": 17}, "largest_force_ev_per_angstrom": 0.011, "relaxed_positions_of_atoms_that_moved_over_0.15_angstrom": {"Al3": [3.05, 7.65, 7.18], "Al6": [4.07, 10.3, 0.89], "Al7": [1.84, 5.89, 2.74], "Al11": [2.02, 9.3, 3.25], "Al18": [2.2, 9.82, 9.37], "Al20": [4.14, 7.4, 0.49], "Al25": [6.77, 1.09, 0.01], "Hf32": [2.14, 2.73, 9.42], "Hf34": [1.44, 6.52, 10.02], "Hf37": [10.64, 7.98, 0.74], "Hf39": [0.97, 0.46, 0.66], "O43": [1.7, 6.74, 7.91], "O46": [0.61, 10.42, 8.99], "O49": [6.24, 0.26, 3.52], "O50": [8.32, 7.37, 4.84], "O53": [1.04, 10.3, 4.29], "O54": [2.12, 2.09, 0.96], "O59": [5.31, 0.87, 0.97], "O64": [8.59, 7.75, 0.34], "O65": [9.2, 7.69, 7.45], "O66": [-0.18, 7.96, 9.82], "O67": [1.07, 6.57, 1.19], "O68": [3.29, 6.12, 10.63], "O71": [3.02, 9.52, 7.87], "O72": [6.33, 2.01, 6.49], "O76": [0.72, 2.7, 7.8], "O78": [2.73, 0.45, 10.18], "O79": [4.55, 0.44, 5.69], "O82": [4.98, 8.99, 0.21], "O83": [3.76, 3.54, 10.48], "O86": [10.68, 1.09, 1.82], "O89": [3.25, 8.67, 5.63], "O95": [1.25, 9.32, 1.68], "O100": [2.08, 4.32, 1.88], "O107": [1.21, 4.51, 9.57], "O111": [2.45, 8.38, 10.31], "In112": [1.75, 10.37, 6.29]}}, {"charge": "−2", "unpaired_electrons": 1, "carriers": "on or beside the defect", "formation_energy_in_r2scan_ev": 12.79, "correction_included_in_hse06_ev": 0.81, "bonds_of_the_added_In": "O at 2.14, O at 2.22, O at 2.36, O at 2.37, O at 2.42 Å", "atoms_with_most_spin": [{"atom": "In112", "spin": 0.46}], "other_minima": [{"uncorrected_energy_over_this_in_hse06_ev": 0.22, "unpaired_electrons": 1}], "unpaired_electrons_tried_in_either_method": [1], "starts": {"HSE06": 2, "r²SCAN": 27}, "largest_force_ev_per_angstrom": 0.018, "relaxed_positions_of_atoms_that_moved_over_0.15_angstrom": {"Al6": [4.06, 10.28, 0.9], "Al7": [1.87, 5.85, 2.75], "Al11": [2.02, 9.26, 3.27], "Al18": [2.21, 9.77, 9.38], "Al20": [4.12, 7.39, 0.53], "Al22": [2.97, 4.45, 5.52], "Al26": [0.52, 5.9, 6.86], "Al27": [4.33, 2.22, 6.35], "Hf30": [5.05, 9.5, 6.71], "Hf32": [2.16, 2.72, 9.4], "Hf34": [1.43, 6.5, 10.05], "Hf37": [10.64, 7.95, 0.77], "Hf39": [0.97, 0.42, 0.6], "O43": [1.66, 6.76, 7.97], "O46": [0.59, 10.36, 9.12], "O51": [1.2, 4.55, 6.02], "O53": [0.99, 10.25, 4.28], "O54": [2.1, 2.05, 1.01], "O57": [2.66, 2.61, 5.71], "O58": [3.24, 5.16, 3.87], "O59": [5.31, 0.86, 0.98], "O62": [10.05, 9.92, 0.4], "O64": [8.59, 7.73, 0.37], "O65": [9.14, 7.72, 7.49], "O66": [-0.22, 7.9, 9.85], "O67": [1.05, 6.55, 1.22], "O68": [3.3, 6.12, 10.61], "O71": [3.11, 9.31, 8.0], "O72": [6.35, 2.01, 6.46], "O76": [0.81, 2.68, 7.78], "O78": [2.74, 0.44, 10.18], "O79": [4.34, 0.49, 5.91], "O82": [4.97, 8.97, 0.23], "O83": [3.76, 3.52, 10.51], "O86": [10.66, 1.06, 1.77], "O95": [1.23, 9.3, 1.71], "O99": [4.68, 3.78, 5.48], "O100": [2.09, 4.32, 1.82], "O107": [1.22, 4.49, 9.58], "O111": [2.4, 8.38, 10.43], "In112": [1.76, 10.35, 6.35]}}, {"charge": "−3", "unpaired_electrons": 0, "carriers": "on or beside the defect", "lowest_of_the_charges_tried_at_fermi_levels": "above 4.83 eV", "formation_energy_in_r2scan_ev": 16.37, "correction_included_in_hse06_ev": 1.34, "bonds_of_the_added_In": "O at 2.19, O at 2.28, O at 2.41, O at 2.47 Å", "other_minima": [{"uncorrected_energy_over_this_in_hse06_ev": 0.16, "unpaired_electrons": 0}], "unpaired_electrons_tried_in_either_method": [0, 2], "starts": {"HSE06": 2, "r²SCAN": 49}, "largest_force_ev_per_angstrom": 0.02, "relaxed_positions_of_atoms_that_moved_over_0.15_angstrom": {"Al3": [3.09, 7.43, 7.34], "Al18": [2.16, 9.78, 9.54], "Al19": [10.27, 8.8, 8.39], "Al22": [2.96, 4.41, 5.47], "Al27": [4.33, 2.16, 6.31], "Hf29": [4.01, 7.11, 4.5], "Hf34": [1.37, 6.15, 10.17], "Hf37": [10.74, 8.0, 0.64], "Hf39": [0.89, 0.37, 0.61], "O45": [0.18, 1.69, 9.64], "O46": [0.45, 9.68, 9.94], "O51": [1.18, 4.57, 5.91], "O54": [1.91, 2.04, 1.28], "O57": [2.6, 2.57, 5.75], "O62": [9.94, 9.94, 0.5], "O65": [9.11, 7.7, 7.53], "O66": [-0.32, 7.38, 9.86], "O67": [1.25, 6.73, 1.24], "O69": [-0.11, 1.17, 6.11], "O71": [3.08, 8.98, 8.33], "O73": [0.28, 8.94, 7.15], "O78": [2.66, 0.63, 10.18], "O79": [4.2, 0.39, 6.07], "O81": [3.42, 6.02, 6.16], "O87": [10.33, 3.48, 0.15], "O89": [3.24, 8.55, 5.85], "O99": [4.65, 3.69, 5.37], "O100": [2.09, 4.45, 1.56], "O102": [4.89, 7.51, 7.59], "In112": [1.76, 10.5, 6.78]}}]}